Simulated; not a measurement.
{"formula": "AgGa6Sn", "space_group": "P-1", "property": "Mössbauer parameters", "of": {"nucleus": "119Sn"}, "method": {"name": "r²SCAN", "program": "dft", "known_error": "In our tests its isomer shifts missed 27 measured ones by 0.12 mm/s on average, and its splittings were typically a quarter off, and too large for tin(II)."}, "notes": ["The parameters are for atoms at rest. Velocities are for the γ ray of 23.87 keV. The splitting has the sign of eQVzz, for the excited level's tabulated quadrupole moment Q of −132 mb (Stone, IAEA, INDC(NDS)-0833, 2021).", "The isomer shift is against CaSnO₃ or SnO₂, from the density at the nucleus by a straight line that is fitted to the measured shifts of 27 sites. How well it ranks similar crystals hasn't been tested.", "Spin–orbit coupling is left out, which can move the gradients at and beside Sn. In our tests it moved some heavy elements' by next to nothing, and Bi's in Bi₂Se₃ by over half.", "The remaining notes are on the crystal's structure and ground state.", "r²SCAN puts grey tin, the reference for Sn, about 0.1 eV per atom too far below white tin, the metal (against the real difference in Mehl et al., arXiv:2010.07168). So a metal's formation energy can be about 0.1 eV too high for each Sn atom, as our fit to measured intermetallics also finds, with a wide scatter. That changes its energy above the hull only where elemental Sn is a competing phase."], "values": {"sites": {"Sn": {"isomer_shift_mm_per_s": 2.54, "quadrupole_splitting_mm_per_s": 1.07, "Vzz_1e21_V_per_m2": -12.8, "asymmetry": 0.19, "Vzz_axis": "at 41° to its shortest bond (to Ga)"}}}, "structure": {"cell": {"a": 4.444, "b": 5.49, "c": 6.824, "alpha": 91.43, "beta": 90.91, "gamma": 69.9}, "sites": [["Ag", "1a", 0, 0, 0], ["Ga", "2i", 0.2424, 0.8949, 0.6398], ["Ga", "2i", 0.2794, 0.3716, 0.0996], ["Ga", "2i", 0.4461, 0.773, 0.2635], ["Sn", "1g", 0, 0.5, 0.5]], "relaxed_in": "r²SCAN", "starting_structure": "a calculated one from the Alexandria database"}, "ground_state": {"method": "r²SCAN", "program": "dft", "energy_above_hull_meV_per_atom": 133, "magnetic_order": "none"}, "notes_on_the_results": {"notes": ["By Löwdin's projections, Sn's valence shell holds 1.41 s and 2.21 p electrons, of which the p orbital along the axis of Vzz holds 0.83 electrons, and the two across it 0.69 each on average. These counts move charge from anions to cations, so they compare only between sites with like neighbours, and to about 0.03 electron. In our tests an imbalance of under 0.2 electron followed the gradient poorly. In a few test crystals an s electron was worth about +3.6 mm/s of shift, and a p electron −0.4."]}, "run_times": {"this_property": ["r²SCAN single point with electric field gradients, 2 runs (8 atoms): 32 s (1,200 k-points) and 55 s (2,640 k-points) on 16 vCPUs.", "r²SCAN single point (8 atoms, 576 k-points): 25 s on 16 vCPUs (AMD EPYC).", "Together these used 30 vCPU-minutes."]}}